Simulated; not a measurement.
{"formula": "NiMn2(PO4)3", "space_group": "C2", "property": "infrared spectrum", "method": {"name": "r²SCAN+U (U = 2.4 eV on Ni and 1.7 eV on Mn), from the harmonic vibrations at Γ and the Born charges, with those charges from Berry phases, and with the electronic permittivity in HSE06", "program": "dft", "known_error": "In our tests of r²SCAN on 200 measured infrared and Raman lines of 41 crystals, half of the frequencies were within 1.6% and nine in ten within 7%, soft ones worst, but no intensity was compared with a measurement; none of those tests was on a magnet."}, "notes": ["In our tests HSE06's electronic permittivity was 5% below the measured one in MnO, and 7 to 25% below PBEsol+U's in four oxides.", "By symmetry, the optical modes are 52A + 53B, seen in both Raman and infrared spectra.", "Only a few kinds of bond are examined in naming a mode's motion, so it may also stretch others.", "The lines are at their harmonic, transverse frequencies. Stability away from Γ wasn't calculated. Intensities are areas, averaged over directions and for a mole of the formula as it's written. A relative one has the largest as 100. Brackets give the direction of the field that is absorbed. Only the main shares of the kinetic energy are given.", "The remaining notes are on the crystal's structure and ground state.", "In our tests on oxides, the gap in r²SCAN with a U missed measured ones by 0.5 eV on average, and was about as often too wide as too narrow.", "r²SCAN+U can choose the wrong magnetic order, or give one to a crystal that really has none.", "With a U, an order of the d orbitals can distort a crystal far more than it really does."], "caution": "Some of these results are doubtful; see the notes after them.", "structure": {"cell": {"a": 14.202, "b": 8.482, "c": 8.458, "beta": 125}, "sites": [["Ni", "4c", 0.2488, 0, 0.2458], ["Mn", "4c", 0.1076, 0.5008, 0.8903], ["Mn", "4c", 0.1107, 0.001, 0.3957], ["P", "2a", 0, 0.7881, 0], ["P", "2b", 0, 0.7025, 0.5], ["P", "4c", 0.1465, 0.1485, 0.7941], ["P", "4c", 0.1474, 0.3555, 0.2848], ["O", "4c", 0.031, 0.3955, 0.2452], ["O", "4c", 0.0339, 0.0946, 0.7577], ["O", "4c", 0.0546, 0.687, 0.9228], ["O", "4c", 0.0673, 0.7958, 0.4461], ["O", "4c", 0.0912, 0.5899, 0.6659], ["O", "4c", 0.0971, 0.8919, 0.1592], ["O", "4c", 0.1598, 0.416, 0.1284], ["O", "4c", 0.1618, 0.1089, 0.6377], ["O", "4c", 0.1663, 0.3306, 0.8196], ["O", "4c", 0.1689, 0.1777, 0.2982], ["O", "4c", 0.2339, 0.4341, 0.4847], ["O", "4c", 0.238, 0.0749, 0.996]], "relaxed_in": "r²SCAN+U (U = 2.4 eV on Ni and 1.7 eV on Mn)", "starting_structure": "a calculated one from the Materials Project"}, "values": {"infrared_active_lines": 105, "strongest_line_cm-1": 937, "its_intensity_km_per_mol": 2547, "total_intensity_km_per_mol": 21360, "highest_polar_longitudinal_frequency_cm-1": 1294, "lines": [{"frequency_cm-1": 84, "symmetry": "B (⊥ b)", "relative_intensity": 0, "raman_active": true, "kinetic_energy": "O 97%", "motion": "turns PO₄ groups"}, {"frequency_cm-1": 88, "symmetry": "A (∥ b)", "relative_intensity": 0, "raman_active": true, "kinetic_energy": "O 79%", "motion": "turns PO₄ groups"}, {"frequency_cm-1": 89, "symmetry": "B (⊥ b)", "relative_intensity": 0, "raman_active": true, "kinetic_energy": "O 82%", "motion": "turns PO₄ groups"}, {"frequency_cm-1": 95, "symmetry": "A (∥ b)", "relative_intensity": 0, "raman_active": true, "kinetic_energy": "O 82%"}, {"frequency_cm-1": 102, "symmetry": "B (⊥ b)", "relative_intensity": 0, "raman_active": true, "kinetic_energy": "O 82%"}, {"frequency_cm-1": 115, "symmetry": "A (∥ b)", "relative_intensity": 0, "raman_active": true, "kinetic_energy": "O 72%, Ni 17%", "motion": "turns PO₄ groups"}, {"frequency_cm-1": 135, "symmetry": "A (∥ b)", "relative_intensity": 0, "raman_active": true, "kinetic_energy": "Ni 58%, O 30%"}, {"frequency_cm-1": 137, "symmetry": "B (⊥ b)", "relative_intensity": 0, "raman_active": true, "kinetic_energy": "O 49%, Ni 38%"}, {"frequency_cm-1": 147, "symmetry": "B (⊥ b)", "relative_intensity": 1, "raman_active": true, "kinetic_energy": "O 52%, Ni 41%"}, {"frequency_cm-1": 149, "symmetry": "A (∥ b)", "relative_intensity": 0, "raman_active": true, "kinetic_energy": "O 56%, Ni 30%"}, {"frequency_cm-1": 153, "symmetry": "B (⊥ b)", "relative_intensity": 0, "raman_active": true, "kinetic_energy": "Ni 43%, O 37%"}, {"frequency_cm-1": 163, "symmetry": "A (∥ b)", "relative_intensity": 1, "raman_active": true, "kinetic_energy": "Ni 69%, O 22%"}, {"frequency_cm-1": 164, "symmetry": "B (⊥ b)", "relative_intensity": 0, "raman_active": true, "kinetic_energy": "O 56%, Ni 18%, Mn 16%"}, {"frequency_cm-1": 172, "symmetry": "B (⊥ b)", "relative_intensity": 0, "raman_active": true, "kinetic_energy": "O 71%, P 16%"}, {"frequency_cm-1": 178, "symmetry": "B (⊥ b)", "relative_intensity": 1, "raman_active": true, "kinetic_energy": "O 47%, P 20%, Ni 19%"}, {"frequency_cm-1": 180, "symmetry": "A (∥ b)", "relative_intensity": 0, "raman_active": true, "kinetic_energy": "O 52%, Mn 32%"}, {"frequency_cm-1": 190, "symmetry": "A (∥ b)", "relative_intensity": 0, "raman_active": true, "kinetic_energy": "O 43%, Ni 25%, Mn 23%"}, {"frequency_cm-1": 192, "symmetry": "A (∥ b)", "relative_intensity": 0, "raman_active": true, "kinetic_energy": "O 52%, Mn 25%"}, {"frequency_cm-1": 194, "symmetry": "B (⊥ b)", "relative_intensity": 0, "raman_active": true, "kinetic_energy": "O 67%, P 19%", "motion": "shifts PO₄ groups"}, {"frequency_cm-1": 200, "symmetry": "B (⊥ b)", "relative_intensity": 0, "raman_active": true, "kinetic_energy": "O 71%"}, {"frequency_cm-1": 202, "symmetry": "A (∥ b)", "relative_intensity": 0, "raman_active": true, "kinetic_energy": "O 64%, Mn 21%"}, {"frequency_cm-1": 216, "symmetry": "B (⊥ b)", "relative_intensity": 4, "raman_active": true, "kinetic_energy": "O 58%, Mn 19%, Ni 15%"}, {"frequency_cm-1": 218, "symmetry": "A (∥ b)", "relative_intensity": 0, "raman_active": true, "kinetic_energy": "O 49%, Mn 36%"}, {"frequency_cm-1": 225, "symmetry": "B (⊥ b)", "relative_intensity": 3, "raman_active": true, "kinetic_energy": "O 61%, Mn 17%"}, {"frequency_cm-1": 232, "symmetry": "B (⊥ b)", "relative_intensity": 1, "raman_active": true, "kinetic_energy": "O 77%"}, {"frequency_cm-1": 238, "symmetry": "A (∥ b)", "relative_intensity": 0, "raman_active": true, "kinetic_energy": "O 75%"}, {"frequency_cm-1": 240, "symmetry": "A (∥ b)", "relative_intensity": 0, "raman_active": true, "kinetic_energy": "O 87%", "motion": "turns PO₄ groups"}, {"frequency_cm-1": 242, "symmetry": "B (⊥ b)", "relative_intensity": 0, "raman_active": true, "kinetic_energy": "O 67%, Mn 22%"}, {"frequency_cm-1": 247, "symmetry": "B (⊥ b)", "relative_intensity": 0, "raman_active": true, "kinetic_energy": "O 85%", "motion": "turns PO₄ groups"}, {"frequency_cm-1": 250, "symmetry": "A (∥ b)", "relative_intensity": 0, "raman_active": true, "kinetic_energy": "O 85%"}, {"frequency_cm-1": 257, "symmetry": "A (∥ b)", "relative_intensity": 2, "raman_active": true, "kinetic_energy": "O 70%"}, {"frequency_cm-1": 259, "symmetry": "B (⊥ b)", "relative_intensity": 0, "raman_active": true, "kinetic_energy": "O 43%, Mn 36%"}, {"frequency_cm-1": 268, "symmetry": "A (∥ b)", "relative_intensity": 0, "raman_active": true, "kinetic_energy": "O 85%"}, {"frequency_cm-1": 272, "symmetry": "A (∥ b)", "relative_intensity": 0, "raman_active": true, "kinetic_energy": "O 61%, Ni 21%"}, {"frequency_cm-1": 277, "symmetry": "B (⊥ b)", "relative_intensity": 0, "raman_active": true, "kinetic_energy": "O 63%, P 16%, Ni 16%", "motion": "shifts PO₄ groups"}, {"frequency_cm-1": 288, "symmetry": "B (⊥ b)", "relative_intensity": 0, "raman_active": true, "kinetic_energy": "O 66%, Mn 16%"}, {"frequency_cm-1": 294, "symmetry": "A (∥ b)", "relative_intensity": 0, "raman_active": true, "kinetic_energy": "O 74%", "motion": "shifts PO₄ groups"}, {"frequency_cm-1": 295, "symmetry": "B (⊥ b)", "relative_intensity": 3, "raman_active": true, "kinetic_energy": "O 76%"}, {"frequency_cm-1": 304, "symmetry": "B (⊥ b)", "relative_intensity": 1, "raman_active": true, "kinetic_energy": "O 54%, Mn 33%"}, {"frequency_cm-1": 311, "symmetry": "A (∥ b)", "relative_intensity": 0, "raman_active": true, "kinetic_energy": "O 55%, Mn 41%"}, {"frequency_cm-1": 324, "symmetry": "A (∥ b)", "relative_intensity": 9, "raman_active": true, "kinetic_energy": "O 50%, Mn 43%"}, {"frequency_cm-1": 332, "symmetry": "B (⊥ b)", "relative_intensity": 7, "raman_active": true, "kinetic_energy": "O 55%, Mn 35%"}, {"frequency_cm-1": 351, "symmetry": "B (⊥ b)", "relative_intensity": 0, "raman_active": true, "kinetic_energy": "O 63%, Mn 29%"}, {"frequency_cm-1": 357, "symmetry": "A (∥ b)", "relative_intensity": 19, "raman_active": true, "kinetic_energy": "O 63%, Mn 31%"}, {"frequency_cm-1": 362, "symmetry": "B (⊥ b)", "relative_intensity": 15, "raman_active": true, "kinetic_energy": "O 76%, Mn 18%", "motion": "bends PO₄ groups"}, {"frequency_cm-1": 364, "symmetry": "A (∥ b)", "relative_intensity": 2, "raman_active": true, "kinetic_energy": "O 52%, Mn 37%"}, {"frequency_cm-1": 372, "symmetry": "B (⊥ b)", "relative_intensity": 2, "raman_active": true, "kinetic_energy": "O 69%, Mn 20%"}, {"frequency_cm-1": 379, "symmetry": "A (∥ b)", "relative_intensity": 0, "raman_active": true, "kinetic_energy": "O 61%, Mn 33%"}, {"frequency_cm-1": 381, "symmetry": "A (∥ b)", "relative_intensity": 1, "raman_active": true, "kinetic_energy": "O 68%, Mn 26%"}, {"frequency_cm-1": 382, "symmetry": "B (⊥ b)", "relative_intensity": 7, "raman_active": true, "kinetic_energy": "O 69%, Mn 18%"}, {"frequency_cm-1": 394, "symmetry": "B (⊥ b)", "relative_intensity": 31, "raman_active": true, "kinetic_energy": "O 67%, Mn 28%"}, {"frequency_cm-1": 395, "symmetry": "A (∥ b)", "relative_intensity": 16, "raman_active": true, "kinetic_energy": "O 82%", "motion": "bends PO₄ groups"}, {"frequency_cm-1": 407, "symmetry": "B (⊥ b)", "relative_intensity": 52, "raman_active": true, "kinetic_energy": "O 63%, Mn 29%"}, {"frequency_cm-1": 416, "symmetry": "A (∥ b)", "relative_intensity": 0, "raman_active": true, "kinetic_energy": "O 90%", "motion": "bends PO₄ groups"}, {"frequency_cm-1": 426, "symmetry": "A (∥ b)", "relative_intensity": 2, "raman_active": true, "kinetic_energy": "O 91%", "motion": "bends PO₄ groups"}, {"frequency_cm-1": 439, "symmetry": "A (∥ b)", "relative_intensity": 0, "raman_active": true, "kinetic_energy": "O 92%", "motion": "bends PO₄ groups"}, {"frequency_cm-1": 442, "symmetry": "A (∥ b)", "relative_intensity": 4, "raman_active": true, "kinetic_energy": "O 80%, Mn 18%", "motion": "bends PO₄ groups"}, {"frequency_cm-1": 448, "symmetry": "B (⊥ b)", "relative_intensity": 2, "raman_active": true, "kinetic_energy": "O 78%, Mn 21%", "motion": "bends PO₄ groups"}, {"frequency_cm-1": 456, "symmetry": "B (⊥ b)", "relative_intensity": 0, "raman_active": true, "kinetic_energy": "O 91%", "motion": "bends PO₄ groups"}, {"frequency_cm-1": 471, "symmetry": "B (⊥ b)", "relative_intensity": 0, "raman_active": true, "kinetic_energy": "O 96%", "motion": "bends PO₄ groups"}, {"frequency_cm-1": 474, "symmetry": "A (∥ b)", "relative_intensity": 0, "raman_active": true, "kinetic_energy": "O 90%", "motion": "bends PO₄ groups"}, {"frequency_cm-1": 476, "symmetry": "A (∥ b)", "relative_intensity": 0, "raman_active": true, "kinetic_energy": "O 91%", "motion": "bends PO₄ groups"}, {"frequency_cm-1": 505, "symmetry": "A (∥ b)", "relative_intensity": 0, "raman_active": true, "kinetic_energy": "O 78%", "motion": "bends PO₄ groups"}, {"frequency_cm-1": 509, "symmetry": "B (⊥ b)", "relative_intensity": 0, "raman_active": true, "kinetic_energy": "O 61%, P 35%", "motion": "bends PO₄ groups"}, {"frequency_cm-1": 517, "symmetry": "B (⊥ b)", "relative_intensity": 1, "raman_active": true, "kinetic_energy": "O 60%, P 37%", "motion": "bends PO₄ groups"}, {"frequency_cm-1": 518, "symmetry": "A (∥ b)", "relative_intensity": 0, "raman_active": true, "kinetic_energy": "O 63%, P 35%", "motion": "bends PO₄ groups"}, {"frequency_cm-1": 520, "symmetry": "A (∥ b)", "relative_intensity": 0, "raman_active": true, "kinetic_energy": "O 56%, P 38%", "motion": "bends PO₄ groups"}, {"frequency_cm-1": 525, "symmetry": "B (⊥ b)", "relative_intensity": 0, "raman_active": true, "kinetic_energy": "O 59%, P 40%", "motion": "bends PO₄ groups"}, {"frequency_cm-1": 533, "symmetry": "B (⊥ b)", "relative_intensity": 0, "raman_active": true, "kinetic_energy": "O 53%, P 41%", "motion": "bends PO₄ groups"}, {"frequency_cm-1": 545, "symmetry": "B (⊥ b)", "relative_intensity": 0, "raman_active": true, "kinetic_energy": "O 50%, P 38%", "motion": "bends PO₄ groups"}, {"frequency_cm-1": 545, "symmetry": "A (∥ b)", "relative_intensity": 0, "raman_active": true, "kinetic_energy": "O 59%, P 32%", "motion": "bends PO₄ groups"}, {"frequency_cm-1": 553, "symmetry": "A (∥ b)", "relative_intensity": 0, "raman_active": true, "kinetic_energy": "O 58%, P 39%", "motion": "bends PO₄ groups"}, {"frequency_cm-1": 557, "symmetry": "B (⊥ b)", "relative_intensity": 1, "raman_active": true, "kinetic_energy": "O 47%, P 35%, Mn 17%", "motion": "bends PO₄ groups"}, {"frequency_cm-1": 560, "symmetry": "A (∥ b)", "relative_intensity": 0, "raman_active": true, "kinetic_energy": "O 52%, P 31%, Mn 16%", "motion": "bends PO₄ groups"}, {"frequency_cm-1": 577, "symmetry": "A (∥ b)", "relative_intensity": 0, "raman_active": true, "kinetic_energy": "O 55%, P 25%, Mn 20%", "motion": "bends PO₄ groups"}, {"frequency_cm-1": 625, "symmetry": "B (⊥ b)", "relative_intensity": 20, "raman_active": true, "kinetic_energy": "O 67%, P 33%", "motion": "bends PO₄ groups"}, {"frequency_cm-1": 635, "symmetry": "B (⊥ b)", "relative_intensity": 1, "raman_active": true, "kinetic_energy": "O 69%, P 25%", "motion": "bends PO₄ groups"}, {"frequency_cm-1": 647, "symmetry": "A (∥ b)", "relative_intensity": 0, "raman_active": true, "kinetic_energy": "O 65%, P 28%", "motion": "bends PO₄ groups"}, {"frequency_cm-1": 661, "symmetry": "B (⊥ b)", "relative_intensity": 0, "raman_active": true, "kinetic_energy": "O 56%, P 33%", "motion": "bends PO₄ groups"}, {"frequency_cm-1": 667, "symmetry": "A (∥ b)", "relative_intensity": 0, "raman_active": true, "kinetic_energy": "O 60%, P 30%", "motion": "bends PO₄ groups"}, {"frequency_cm-1": 698, "symmetry": "B (⊥ b)", "relative_intensity": 0, "raman_active": true, "kinetic_energy": "O 63%, P 23%", "motion": "bends PO₄ groups"}, {"frequency_cm-1": 889, "symmetry": "B (⊥ b)", "relative_intensity": 62, "raman_active": true, "kinetic_energy": "O 67%, P 33%", "motion": "stretches P–O antisymmetrically"}, {"frequency_cm-1": 903, "symmetry": "A (∥ b)", "relative_intensity": 42, "raman_active": true, "kinetic_energy": "O 65%, P 35%", "motion": "stretches P–O antisymmetrically"}, {"frequency_cm-1": 937, "symmetry": "B (⊥ b)", "relative_intensity": 100, "raman_active": true, "kinetic_energy": "O 70%, P 30%", "motion": "stretches P–O antisymmetrically"}, {"frequency_cm-1": 944, "symmetry": "A (∥ b)", "relative_intensity": 17, "raman_active": true, "kinetic_energy": "O 79%, P 20%", "motion": "stretches P–O"}, {"frequency_cm-1": 950, "symmetry": "A (∥ b)", "relative_intensity": 16, "raman_active": true, "kinetic_energy": "O 66%, P 34%", "motion": "stretches P–O antisymmetrically"}, {"frequency_cm-1": 959, "symmetry": "B (⊥ b)", "relative_intensity": 7, "raman_active": true, "kinetic_energy": "O 74%, P 26%", "motion": "stretches P–O"}, {"frequency_cm-1": 964, "symmetry": "B (⊥ b)", "relative_intensity": 49, "raman_active": true, "kinetic_energy": "O 70%, P 30%", "motion": "stretches P–O antisymmetrically"}, {"frequency_cm-1": 977, "symmetry": "A (∥ b)", "relative_intensity": 67, "raman_active": true, "kinetic_energy": "O 65%, P 35%", "motion": "stretches P–O antisymmetrically"}, {"frequency_cm-1": 985, "symmetry": "B (⊥ b)", "relative_intensity": 0, "raman_active": true, "kinetic_energy": "O 65%, P 34%", "motion": "stretches P–O antisymmetrically"}, {"frequency_cm-1": 1005, "symmetry": "A (∥ b)", "relative_intensity": 0, "raman_active": true, "kinetic_energy": "O 85%", "motion": "stretches P–O"}, {"frequency_cm-1": 1033, "symmetry": "B (⊥ b)", "relative_intensity": 0, "raman_active": true, "kinetic_energy": "O 69%, P 30%", "motion": "stretches P–O antisymmetrically"}, {"frequency_cm-1": 1045, "symmetry": "A (∥ b)", "relative_intensity": 0, "raman_active": true, "kinetic_energy": "O 79%, P 20%", "motion": "stretches P–O"}, {"frequency_cm-1": 1053, "symmetry": "A (∥ b)", "relative_intensity": 13, "raman_active": true, "kinetic_energy": "O 90%", "motion": "stretches P–O"}, {"frequency_cm-1": 1060, "symmetry": "A (∥ b)", "relative_intensity": 5, "raman_active": true, "kinetic_energy": "O 72%, P 27%", "motion": "stretches P–O antisymmetrically"}, {"frequency_cm-1": 1065, "symmetry": "B (⊥ b)", "relative_intensity": 36, "raman_active": true, "kinetic_energy": "O 89%", "motion": "stretches P–O"}, {"frequency_cm-1": 1073, "symmetry": "A (∥ b)", "relative_intensity": 0, "raman_active": true, "kinetic_energy": "O 88%", "motion": "stretches P–O"}, {"frequency_cm-1": 1075, "symmetry": "B (⊥ b)", "relative_intensity": 8, "raman_active": true, "kinetic_energy": "O 72%, P 27%", "motion": "stretches P–O antisymmetrically"}, {"frequency_cm-1": 1085, "symmetry": "A (∥ b)", "relative_intensity": 49, "raman_active": true, "kinetic_energy": "O 80%, P 20%", "motion": "stretches P–O"}, {"frequency_cm-1": 1096, "symmetry": "B (⊥ b)", "relative_intensity": 25, "raman_active": true, "kinetic_energy": "O 78%, P 22%", "motion": "stretches P–O"}, {"frequency_cm-1": 1132, "symmetry": "B (⊥ b)", "relative_intensity": 43, "raman_active": true, "kinetic_energy": "O 66%, P 34%", "motion": "stretches P–O antisymmetrically"}, {"frequency_cm-1": 1135, "symmetry": "A (∥ b)", "relative_intensity": 1, "raman_active": true, "kinetic_energy": "O 69%, P 31%", "motion": "stretches P–O antisymmetrically"}, {"frequency_cm-1": 1150, "symmetry": "B (⊥ b)", "relative_intensity": 4, "raman_active": true, "kinetic_energy": "O 59%, P 41%", "motion": "stretches P–O antisymmetrically"}, {"frequency_cm-1": 1156, "symmetry": "A (∥ b)", "relative_intensity": 0, "raman_active": true, "kinetic_energy": "O 66%, P 33%", "motion": "stretches P–O antisymmetrically"}, {"frequency_cm-1": 1223, "symmetry": "B (⊥ b)", "relative_intensity": 67, "raman_active": true, "kinetic_energy": "O 63%, P 37%", "motion": "stretches P–O antisymmetrically"}]}, "ground_state": {"method": "r²SCAN+U", "program": "dft", "energy_above_hull_meV_per_atom": 41, "magnetic_order": "antiferromagnetic"}, "notes_on_the_results": {"notes": ["The Born charges, as means over directions and each element's atoms, are 2.33 for Ni, 4.15 for Mn, 4.52 for P and −2.02 for O. A line's dipole needn't follow from the mean Born charges, since their principal values run from 1.76 to 3.18 for Ni, from 2.41 to 5.44 for P and from −4.96 to −0.76 for O.", "In this method a strain lowers the structure's energy, so it is mechanically unstable, and these values are for it undistorted.", "The remaining notes are on the crystal's structure and ground state.", "The crystal's relaxation began in space group R-3c with 36 atoms in the primitive cell, and didn't keep that symmetry."]}, "run_times": {"this_property": ["r²SCAN+U finite-difference Γ-point phonons with their ground state (36 atoms, 60 k-points, spin-polarised): 3.6 h on 16 vCPUs (Intel Xeon).", "r²SCAN+U single point with Berry-phase polarisation, 109 runs (36 atoms, 5×5×5 k-mesh, spin-polarised): 74 s to 5.2 min each on 16 vCPUs, summing to 5.4 h.", "HSE06 single point (36 atoms, 24 k-points, spin-polarised): 15 min on 16 vCPUs (AMD EPYC).", "HSE06 DFPT permittivity and Born charges with their ground state (36 atoms, 24 k-points, further k-points of its own for the field's response, spin-polarised): 42 min on 32 vCPUs (Intel Xeon).", "Together these used 170 vCPU-hours."]}}